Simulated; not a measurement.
{"formula": "BaPtAs2", "space_group": "Cmcm", "property": "phonon spectrum", "method": {"name": "harmonic phonons by finite displacements in r²SCAN", "program": "Our DFT code for the forces and phonopy 4.13 for the interpolation, with our own scripts for the force constants and sums", "known_error": "In our tests of r²SCAN, 11 of 136 crystals with a measured structure had an imaginary mode, and in 7 crystals whose lowest mode was at 20i to 73i cm⁻¹, VASP's lay within 9 cm⁻¹ of it."}, "notes": ["The electrons are smeared by 0.15 eV, which weakens any anomaly that comes from the Fermi surface.", "The zone's boundary is listed only where a wave doubles the cell.", "The k-points can move a metal's low modes far: in our tests a denser mesh raised one by half in one metal, and made a large imaginary one real in another.", "A negative frequency is an imaginary one.", "Wavevectors q are in the reciprocal axes of the conventional cell. After ≡ comes the shortest equivalent one.", "The values leave out spin–orbit coupling."], "caution": "Some of these results are doubtful; see the notes after them.", "structure": {"cell": {"a": 4.708, "b": 17.192, "c": 4.647}, "sites": [["Ba", "4c", 0, 0.1049, 0.25], ["Pt", "4c", 0, 0.3114, 0.25], ["As", "4c", 0, 0.4612, 0.25], ["As", "4c", 0, 0.7495, 0.25]], "relaxed_in": "r²SCAN", "starting_structure": "a calculated one from the Materials Project"}, "values": {"has_imaginary_modes": null, "highest_frequency_cm-1": 217, "optical_frequencies_at_gamma_cm-1": [54, 64, 67, 69, 84, 92, 94, 99, 100, 100, 103, 111, 131, 143, 149, 158, 170, 175, 183, 194, 195], "frequencies_at_zone_boundary_cm-1": {"q = (1, 0, 0) ≡ (0, 1, 0)": [7, 36, 51, 51, 61, 77, 78, 87, 91, 95, 96, 102, 103, 108, 110, 128, 137, 152, 159, 166, 174, 184, 191, 196], "q = (1, 0, 1/2) ≡ (0, 1, 1/2)": [57, 57, 70, 70, 84, 84, 84, 84, 95, 95, 101, 101, 109, 109, 119, 119, 144, 144, 161, 161, 178, 178, 200, 200], "q = (1/2, 1/2, 0)": [61, 61, 63, 69, 76, 82, 82, 84, 84, 87, 87, 88, 100, 102, 105, 125, 146, 163, 171, 171, 180, 183, 186, 189], "q = (0, 0, 1/2)": [63, 63, 70, 70, 80, 80, 82, 82, 87, 87, 99, 99, 111, 111, 126, 126, 149, 149, 161, 161, 178, 178, 201, 201], "q = (1/2, 1/2, 1/2)": [68, 68, 73, 73, 77, 77, 81, 81, 94, 94, 107, 107, 121, 121, 124, 124, 144, 144, 151, 151, 184, 184, 217, 217]}, "dispersion_cm-1": {"(ζ, 0, 0)": {"ζ = 0": [0, 0, 0, 54, 64, 67, 69, 84, 92, 94, 99, 100, 100, 103, 111, 131, 143, 149, 158, 170, 175, 183, 194, 195], "ζ = 1/4*": [36, 38, 58, 61, 73, 75, 75, 82, 87, 89, 94, 97, 98, 102, 110, 127, 145, 153, 165, 176, 178, 181, 189, 191], "ζ = 1/2": [60, 63, 64, 67, 77, 82, 82, 84, 85, 85, 88, 90, 97, 103, 105, 125, 146, 163, 169, 172, 180, 183, 186, 189], "ζ = 3/4*": [33, 47, 50, 60, 78, 80, 80, 87, 91, 91, 93, 96, 99, 101, 104, 128, 142, 153, 165, 173, 180, 183, 186, 192], "ζ = 1": [7, 36, 51, 51, 61, 77, 78, 87, 91, 95, 96, 102, 103, 108, 110, 128, 137, 152, 159, 166, 174, 184, 191, 196]}, "(0, ζ, 0)": {"ζ = 0": [0, 0, 0, 54, 64, 67, 69, 84, 92, 94, 99, 100, 100, 103, 111, 131, 143, 149, 158, 170, 175, 183, 194, 195], "ζ = 1/4*": [-5, 11, 19, 54, 65, 66, 70, 86, 92, 95, 98, 100, 101, 102, 111, 130, 142, 150, 158, 169, 174, 183, 193, 195], "ζ = 5/12*": [-6, 18, 32, 53, 62, 70, 72, 87, 93, 96, 97, 101, 101, 103, 110, 130, 141, 151, 158, 168, 174, 183, 193, 196], "ζ = 1/2": [-6, 22, 38, 53, 60, 72, 73, 88, 93, 96, 97, 101, 101, 104, 110, 129, 140, 151, 158, 168, 174, 184, 192, 196], "ζ = 3/4*": [3, 31, 52, 53, 55, 76, 77, 90, 91, 94, 96, 101, 102, 108, 109, 128, 138, 152, 159, 167, 174, 184, 192, 196], "ζ = 1": [7, 36, 51, 51, 61, 77, 78, 87, 91, 95, 96, 102, 103, 108, 110, 128, 137, 152, 159, 166, 174, 184, 191, 196]}, "(0, 0, ζ)": {"ζ = 0": [0, 0, 0, 54, 64, 67, 69, 84, 92, 94, 99, 100, 100, 103, 111, 131, 143, 149, 158, 170, 175, 183, 194, 195], "ζ = 1/8*": [14, 20, 37, 62, 69, 69, 70, 85, 92, 93, 98, 99, 101, 110, 112, 129, 143, 153, 159, 168, 173, 186, 193, 197], "ζ = 1/4*": [33, 38, 64, 72, 73, 74, 79, 89, 90, 90, 94, 97, 103, 115, 122, 124, 143, 160, 160, 163, 169, 192, 193, 199], "ζ = 3/8*": [51, 55, 67, 78, 78, 80, 84, 86, 88, 88, 93, 101, 103, 118, 120, 129, 143, 157, 160, 164, 169, 186, 198, 201], "ζ = 1/2": [63, 63, 70, 70, 80, 80, 82, 82, 87, 87, 99, 99, 111, 111, 126, 126, 149, 149, 161, 161, 178, 178, 201, 201]}}, "density_of_states": {"bin_width_cm-1": 20, "percent_of_modes": [0, 1, 6, 16, 25, 12, 6, 11, 9, 9, 4], "percent_imaginary": "<0.1"}, "mean_frequency_cm-1": null, "zero_point_energy_meV_per_atom": null, "vibrational_entropy_J_per_K_mol_atoms": null, "isochoric_heat_capacity_J_per_K_mol_atoms": null}, "ground_state": {"method": "r²SCAN", "program": "our DFT code", "energy_above_hull_meV_per_atom": 27, "magnetic_order": "none"}, "notes_on_the_results": {"notes": ["The force constants are from frozen waves at 13 distinct wavevectors, on a superlattice that is at least 13 Å across. The softest waves were calculated again with more k-points. One more wave was calculated, where the interpolation was imaginary.", "It isn't settled whether any mode is imaginary. The lowest calculated mode is 6i cm⁻¹ at q = (0, 1/2, 0). That mode's stiffness is within the calculation's noise of zero. It has 43% of its kinetic energy on Pt, 31% on As and 26% on Ba, and moves the atoms mostly along c.", "The sums over the modes don't count as values, since they need every mode to be real, which is in doubt. With every imaginary mode taken as a real one of the same size, the sums over the zone give a mean frequency of 116 cm⁻¹, a zero-point energy of 21.5 meV per atom, and at 298 K an entropy of 42.0 and a heat capacity of 24.2 J/(K·mol of atoms).", "The dispersion's lines are in the reciprocal axes of the conventional cell, and run from Γ up to the wave that doubles the primitive cell. A point with * is interpolated, which is least sure for the lowest branches, and can make a real mode imaginary. Here the interpolation may well make the lowest modes too soft."]}, "run_times": {"this_property": ["Our DFT code, r²SCAN single point (8 atoms, 512 k-points): 28 s on 4 vCPUs (AMD EPYC).", "Our DFT code, r²SCAN single point, 87 runs: from 20 s (8 atoms, 512 k-points) to 6.1 min (64 atoms, 64 k-points) on 16 vCPUs (AMD EPYC), summing to 3.0 h.", "phonopy, phonon spectrum and thermal properties from given force constants (8 atoms): 3 s on 4 vCPUs (Intel Xeon).", "phonopy, phonon density of states from given force constants (8 atoms): 2 s on 4 vCPUs (Intel Xeon).", "phonopy, phonon dispersion from given force constants (8 atoms): 2 s on 4 vCPUs (Intel Xeon).", "Together these used 49 vCPU-hours."]}}